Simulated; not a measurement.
{"formula": "CaLa2P2", "space_group": "P4/mbm", "property": "orbital make-up of the electronic states", "method": {"name": "r²SCAN+rVV10, with Löwdin's projections of the states", "program": "our DFT code", "known_error": "In our tests on 61 crystals, our DFT code and VASP agreed within 0.05 eV on a centre and 1 point on a share nine times in ten, but another choice of orbitals often changes a share by 10 to 60% of itself, and typically moves a centre by 0.1 eV, or by 0.3 for an early metal's d and 0.7 for a metal's p."}, "notes": ["Our DFT code projects the states on free atoms' orbitals, made orthogonal by Löwdin's method, and our own script averages over energy, so counts and shares are approximate.", "A shell's centre is the mean energy of the middle 80% of its filled states, over all its element's atoms, and its marks are the means around their 10% and 90% points. Its count includes its share of the bonds, so a formally empty shell has one too.", "Energies are from the Fermi level, and states are counted down to −12 eV, or −17 for La 5d and P 3p. A shell may have gaps between its marks, so its centre is a mean and needn't be a level. Weight in a distant band can pull a mark far out, and the centre too.", "Densities of states are of both spins, and are converged to about 5%, except beside narrow peaks and in dips. Those at the Fermi level are averaged over about 0.1 eV, so beside a steep edge they take in its tail.", "The rest of the states lies in shells that aren't named, such as most elements' outer s, or in no orbital, as between the atoms. Most metals' empty p shells aren't projected on, so their neighbours' counts and shares take in part of that weight.", "The empty d shell of Ca is projected on for the shares, and not for the counts.", "The d shells of Ca and La are wide enough to take in part of the neighbours' states, so their weight in the filled states and at the Fermi level can be too high.", "The f shell of La is empty in the free atom, so its count is mixed in from other states, and its weight in the filled states and at the Fermi level depends much on the projection."], "structure": {"cell": {"a": 7.937, "c": 4.108}, "sites": [["Ca", "2a", 0, 0, 0], ["La", "4h", 0.1506, 0.6506, 0.5], ["P", "4g", 0.3423, 0.8423, 0]], "relaxed_in": "r²SCAN+rVV10", "starting_structure": "a calculated one from the Alexandria database"}, "values": {"filled_shells": {"La 5d": {"electrons_per_atom": 2.2, "centre_eV": null, "lower_mark_eV": null, "upper_mark_eV": -0.3}, "La 4f": {"electrons_per_atom": 0.2, "centre_eV": -1.96, "lower_mark_eV": -4.8, "upper_mark_eV": -0.3}, "P 3p": {"electrons_per_atom": 4.0, "centre_eV": -2.66, "lower_mark_eV": -3.7, "upper_mark_eV": -1.7}}, "states_at_the_fermi_level_per_eV_per_atom": 0.33, "mean_states_per_eV_per_atom_in_ranges_from_the_fermi_level": {"−1.5 to 0 eV": 0.27, "−0.3 to 0 eV": 0.57, "0 to 0.3 eV": 0.26, "0 to 1.5 eV": 0.8}, "shares_at_the_fermi_level_percent": {"La 5d": 57, "Ca 3d": 15, "P 3p": 6, "La 4f": 6, "the rest": 16}, "states_at_the_fermi_level_per_eV_per_atom_of_its_element": {"Ca 3d": 0.25, "La 5d": 0.46, "La 4f": 0.049, "P 3p": 0.051}}, "ground_state": {"method": "r²SCAN+rVV10", "program": "our DFT code", "energy_above_hull_meV_per_atom": 19, "magnetic_order": "none"}, "notes_on_the_results": {"notes": ["Part of La 5d lies far down, among the s bands, which pull its lower mark down to −7.5 eV, and can pull its centre too, which comes out at −2.49 eV, so neither is given as a value.", "Within 1.5 eV of the Fermi level the density of states, per eV and atom and averaged over about 0.1 eV, is highest (1.84) at the upper end of that range. Within 1.5 eV of the Fermi level it is lowest (0.020) at −1.30 eV."]}, "run_times": {"this_property": ["Our DFT code, r²SCAN+rVV10 single point with density of states, 2 runs (10 atoms, 225 k-points, 1,296-point k-mesh for the density of states): 20 to 21 s each on 16 vCPUs (AMD EPYC).", "Of these, the runs added for the analysis of the shells (methods run: r²SCAN+rVV10) used 5.3 vCPU-minutes.", "Of these, the runs added for the analysis of the Fermi level (methods run: r²SCAN+rVV10) used 5.6 vCPU-minutes.", "A calculation may also rest on runs that weren't added for it."]}}